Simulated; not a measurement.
{"series": "Interstitial H inside the electrode, for amorphous HfO₂ between electrodes, by the electrode", "what_changes": "the electrode", "about": "These values are gathered from the members' own records, and the series may have further members that aren't given here. A pair of members is compared in the methods that have both. The methods disagree on it if two put it in opposite orders, each by more than any stated margin, and it's otherwise too close to tell if one is within that margin. Signs are counted likewise. A percentage is null where the mean size is within the margin. Agreement between methods doesn't show that they're right.", "quantities": [{"quantity": "the formation energy at the electrode's Fermi level, with atoms from their elements, in eV"}, {"quantity": "the shift of the electron barrier at the nearer interface, scaled in proportion to 10¹⁴ defects per cm², in eV", "methods_and_checks": ["Plane-wave PAW DFT, with waves that fade out about a cutoff of 510 eV and end at 561, a shifted 2×2×1 k-mesh and 0.2 eV of Gaussian smearing, extrapolated to none. The meta-GGA r²SCAN relaxed all the atoms, and so did the screened hybrid HSE06 for a defect that was put over 3.5 Å into the oxide. The other values, with the meta-GGA LAK's and the GGA PBEsol's, are single points on r²SCAN's structures. Each functional's last run had a search for lower electronic states, and a free spin unless a note says otherwise. A hybrid gives the oxide the widest gap of these, and is the least suited to the metal. Against 10 measured barriers for electrons, in stacks with stoichiometric interfaces, HSE06 was 1.34 eV off on average (42% of their size), mostly too low. That failed our check, as it did no better between like cases than predicting no change. Against 8 measured barriers for electrons, in stacks with oxidised interfaces, HSE06 was 0.80 eV off on average (25% of their size), mostly too low. That failed our check, as it did no better between like cases than predicting no change. A defect's shift of the barrier had the measured sign in 9 of 9 cases in HSE06, as a median over sites, though 7 of those medians were under 0.1 eV. No formation energy or size of a shift was checked. The members also differ in their sites' own bonding. Each stack has its own density, of 6 to 11 × 10¹³ defects per cm², and no energy is corrected to a lone defect."], "members": [{"member": "Pt(111), 3.0 Å inside the electrode from interface 1", "note": "With a free spin HSE06 makes a false magnet of this electrode (0.46 μB on its average atom), so its values here have no spin. With a free spin LAK makes a false magnet of this electrode (0.43 μB on its average atom), so its values here have no spin. ", "HSE06": 0.02, "LAK": 0.02, "r²SCAN": 0.02, "PBEsol": 0.02}, {"member": "Ru(0001), 3.2 Å inside the electrode from interface 1", "note": "With a free spin HSE06 makes a false magnet of this electrode (0.26 μB on its average atom), so its values here have no spin. ", "HSE06": 0.0, "LAK": 0.0, "r²SCAN": 0.0, "PBEsol": 0.0}, {"member": "TaN(001) with 4.8 more O per nm², 3.2 Å inside the electrode from interface 1", "note": "In r²SCAN the bonding also changed over 5 Å from the defect (Hf223–O302), which is particular to this model, and the bands' shifts include that dipole. ", "HSE06": 0.05, "LAK": 0.04, "r²SCAN": 0.04, "PBEsol": 0.04}, {"member": "TaN(001), 3.2 Å inside the electrode from interface 1", "note": "In r²SCAN the bonding also changed over 5 Å from the defect (Ta21–O204 and O204–Hf249), which is particular to this model, and the bands' shifts include that dipole. ", "HSE06": -0.04, "LAK": -0.03, "r²SCAN": -0.03, "PBEsol": -0.03}, {"member": "TiN(001) with 5.2 more O per nm², 3.2 Å inside the electrode from interface 1", "note": "In r²SCAN this glass's bands lie about 0.3 eV higher in its middle than near its faces, which a charged defect feels, and which the given edges average out. ", "HSE06": 0.0, "LAK": 0.0, "r²SCAN": 0.0, "PBEsol": 0.0}, {"member": "TiN(001), 3.2 Å inside the electrode from interface 1", "HSE06": 0.0, "LAK": 0.0, "r²SCAN": 0.0, "PBEsol": 0.0}, {"member": "Ti₃AlC(001), 4.0 Å inside the electrode from interface 1", "note": "In r²SCAN and PBEsol the oxide's inner atoms hold a little charge at the Fermi level, in the tails of the electrode's states or in states of their own. With a free spin HSE06 makes a false magnet of this electrode (0.10 μB on its average atom), so its values here have no spin.", "HSE06": 0.03, "LAK": 0.04, "r²SCAN": 0.03, "PBEsol": 0.03}, {"member": "W(110) with 6.2 more O per nm², 3.8 Å inside the electrode from interface 1", "HSE06": 0.0, "LAK": 0.0, "r²SCAN": 0.0, "PBEsol": 0.0}], "agreement": {"margin": 0.02, "all methods": {"on_each_member's_sign": {"agree": 3, "disagree": 0, "too_close_to_tell": 5}, "on_each_pair's_order": {"agree": 15, "disagree": 0, "too_close_to_tell": 13}}, "LAK against HSE06": {"on_each_member's_sign": {"agree": 3, "disagree": 0, "too_close_to_tell": 5}, "on_each_pair's_order": {"agree": 15, "disagree": 0, "too_close_to_tell": 13}, "mean_difference": 0.00125, "mean_absolute_difference_as_percent_of_the_mean_size": null, "mean_absolute_difference_in_changes_between_members_as_percent_of_their_mean_size": 22.6}, "r²SCAN against HSE06": {"on_each_member's_sign": {"agree": 3, "disagree": 0, "too_close_to_tell": 5}, "on_each_pair's_order": {"agree": 15, "disagree": 0, "too_close_to_tell": 13}, "mean_difference": 0.0, "mean_absolute_difference_as_percent_of_the_mean_size": null, "mean_absolute_difference_in_changes_between_members_as_percent_of_their_mean_size": 16.7}, "PBEsol against HSE06": {"on_each_member's_sign": {"agree": 3, "disagree": 0, "too_close_to_tell": 5}, "on_each_pair's_order": {"agree": 15, "disagree": 0, "too_close_to_tell": 13}, "mean_difference": 0.0, "mean_absolute_difference_as_percent_of_the_mean_size": null, "mean_absolute_difference_in_changes_between_members_as_percent_of_their_mean_size": 16.7}}}]}